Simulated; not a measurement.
{"formula": "Tl3UPu2Te6", "space_group": "C2/m", "property": "relaxed structure and formation energy", "method": {"name": "r²SCAN+rVV10", "program": "dft", "known_error": "On compounds of Pa to Cm in our tests, with or without rVV10, it missed over 50 measured formation enthalpies by 0.07 to 0.08 eV per atom and 147 volumes by 2.2% on average."}, "notes": ["A learned potential took the relaxation's first steps, and DFT finished it. No distortion of lower symmetry was looked for, except any that an order of spins or orbitals brings, so the crystal may be unstable against one.", "The values with spin–orbit coupling rest on a further run, with no atom moved and the spins started along c. All the others leave it out. With Pa to Cm we haven't tested the coupling's effect on the formation energy against measurement, and it can differ much between functionals and between programs.", "The hull is built from a list of measured and predicted phases of these elements, in the same method. Most of those were relaxed by a learned potential and then loosely by DFT, which in a few left the potential's cell as it was.", "In our tests the cohesive energies of Th to Cm missed by up to 1 eV per atom.", "Without spin–orbit coupling, which lowers free atoms of Tl, Pb, Bi and Po, the cohesive energy is too high.", "The density takes Pu's mass number as 244.", "A label such as Tl1 counts that element's sites, in the structure's order.", "Our list of phases has no other structure of this formula, so none was compared.", "A partly filled 5f shell has several states in r²SCAN, and a calculation can end in one that is up to 0.1 eV per atom above the lowest, with another gap and another ranking of the magnetic orders. In our tests, r²SCAN's volumes for metals with moments on uranium, plutonium or americium ran from 6% too small to 15% too large.", "The moments on uranium and plutonium are the spins alone, without the orbital moment, which opposes the spin and is usually as large or larger. The real moments on uranium and plutonium, and their order, may be quite different, and in many such metals they vanish. With five 5f electrons plutonium's real moment is about 1 μB at most, and with six it is zero, so a larger spin here doesn't mean a larger real moment.", "Uranium and plutonium have no stable isotopes, so this crystal is radioactive.", "Its gap is called direct or indirect in the zone of the magnetic cell, which is twice as large as the crystal's primitive cell and folds its bands.", "r²SCAN+rVV10 can choose the wrong magnetic order, or give one to a crystal that really has none."], "caution": "Some of these results are doubtful; see the notes after them.", "values": {"formation_energy_eV_per_atom": -0.981, "energy_above_hull_meV_per_atom": 0, "cohesive_energy_eV_per_atom": 3.94, "band_gap_eV": 0.07, "gap_is_direct": true, "least_direct_gap_eV": 0.07, "density_g_per_cm3": 8.18, "volume_Å3_per_atom": 35.61, "magnetic_order": "antiferromagnetic", "kind_of_order_is_decided_in_this_method": false, "net_moment_μB_per_formula_unit": 0.0, "formation_energy_with_spin_orbit_eV_per_atom": -0.92, "band_gap_with_spin_orbit_eV": 0.0, "dimensions_of_bonding": 3, "is_polar": false, "nearest_neighbours_Å": {"U–Te": 3.14, "Pu–Te": 3.15, "Tl–Te": 3.44}, "neighbours": {"Tl1": "6 Te (4 at 3.44 and 2 at 3.45 Å) [TlTe₆ octahedron, angles 82 to 98°]", "Tl2": "6 Te (4 at 3.45 and 2 at 3.46 Å) [TlTe₆ octahedron, angles 81 to 99°]", "U": "6 Te (2 at 3.14 and 4 at 3.15 Å) [UTe₆ octahedron]", "Pu": "6 Te (2 at 3.15 and 4 at 3.16 Å) [PuTe₆ octahedron]", "Te1": "1 U at 3.14 Å, 2 Pu at 3.16 Å and 3 Tl (1 at 3.45 and 2 at 3.46 Å)", "Te2": "2 Pu at 3.15 and 3.16 Å, 1 U at 3.15 Å and 3 Tl (1 at 3.44 and 2 at 3.45 Å)"}, "lowest_mixture_of_other_formulas": [{"formula": "TlPuTe2", "space_group": "R-3m", "share_of_atoms": 0.667, "formation_energy_eV_per_atom": -1.043, "structure_is_from": "Alexandria"}, {"formula": "TlUTe2", "space_group": "R-3m", "share_of_atoms": 0.333, "formation_energy_eV_per_atom": -0.839, "structure_is_from": "OQMD"}], "energy_above_that_mixture_meV_per_atom": -5}, "structure": {"cell": {"a": 7.784, "b": 13.642, "c": 8.47, "beta": 108.14}, "sites": [["Tl", "2a", 0, 0, 0], ["Tl", "4g", 0, 0.3328, 0], ["U", "2d", 0, 0.5, 0.5], ["Pu", "4h", 0, 0.167, 0.5], ["Te", "4i", 0.2405, 0, 0.7191], ["Te", "8j", 0.24, 0.334, 0.7198]], "relaxed_in": "r²SCAN+rVV10", "before_relaxation": {"source": "a calculated one from the Alexandria database", "space_group": "C2/m", "cell": {"a": 7.779, "b": 13.468, "c": 8.58, "beta": 107.57}, "sites": [["Tl", "2a", 0, 0, 0], ["Tl", "4g", 0, 0.3322, 0], ["U", "2d", 0, 0.5, 0.5], ["Pu", "4h", 0, 0.1664, 0.5], ["Te", "4i", 0.245, 0, 0.7152], ["Te", "8j", 0.2346, 0.3365, 0.7135]]}}, "notes_on_the_results": {"notes": ["Through its 6 Te, each Tl shares edges with 6 Tl, 2 U and 4 Pu, and corners with 2 U and 4 Pu. Through its 6 Te, U shares edges with 6 Tl and 6 Pu, and corners with 6 Tl. Through its 6 Te, Pu shares edges with 6 Tl, 3 U and 3 Pu, and corners with 6 Tl.", "The formation energy is relative to hcp Tl, α-U, distorted δ-Pu (not its usual form, antiferromagnetic in r²SCAN+rVV10, unlike the real metal) and trigonal Te.", "The magnetic order is undecided, since the lowest states are too close to rank with confidence.", "With spin–orbit coupling any gap is at most 0.01 eV.", "In r²SCAN+rVV10, a gap as narrow as this crystal's is often half the real one, or less."]}, "run_times": {"relaxation_and_ground_state": ["The learned potential PET-OMat, first guess at the structure, which DFT may not use (12 atoms): 7 s on 4 vCPUs (Intel Xeon).", "r²SCAN+rVV10 single point (12 atoms, 3×3×3 k-mesh, spin-polarised): 14 min on 4 vCPUs (AMD EPYC).", "r²SCAN+rVV10 single point, 14 runs (spin-polarised, light settings): from 59 s (12 atoms, 96 k-points) to 30 min (24 atoms, 50 k-points) on 16 vCPUs, summing to 94 min.", "r²SCAN+rVV10 single point, 3 runs (spin-polarised, light settings): from 6.1 min (24 atoms, 48 k-points) to 35 min (24 atoms, 64 k-points) on 32 vCPUs (Intel Xeon), summing to 70 min.", "r²SCAN+rVV10 relaxation, 3 runs (spin-polarised): from 10 min (12 atoms, 240 k-points, 2 steps) to 42 min (24 atoms, 120 k-points, 2 steps) on 16 vCPUs (Intel Xeon), summing to 65 min.", "r²SCAN+rVV10 single point, with its SCF unconverged (24 atoms, 64 k-points, spin-polarised, light settings): 16 min on 16 vCPUs (Intel Xeon).", "r²SCAN+rVV10 single point with band energies, with its SCF unconverged, 3 runs (24 atoms, 120 k-points, bands at 119 k-points, spin-polarised): 10 to 15 min each on 16 vCPUs (AMD EPYC), summing to 37 min.", "r²SCAN+rVV10 single point with band energies, 2 runs (24 atoms, spin-polarised): 12 min (120 k-points, bands at 119 k-points) and 14 min (40 k-points, bands at 11 k-points) on 16 vCPUs.", "r²SCAN+rVV10 single point with band energies, 4 runs (24 atoms, 120 k-points, spin-polarised): from 28 min (bands at 10 k-points) to 56 min (bands at 119 k-points) on 32 vCPUs (Intel Xeon), summing to 3.0 h.", "r²SCAN+rVV10+SOC single point with band energies (24 atoms, 40 k-points, bands at 11 k-points): 69 min on 16 vCPUs (AMD EPYC).", "Together these used 217 vCPU-hours."]}}